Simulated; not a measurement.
{"formula": "YBiO4", "space_group": "P2/c", "property": "point defect", "of": {"defect": "Zr on Y's site"}, "method": {"name": "r²SCAN supercell at one k-point, searched from several starting structures in PBEsol, corrected for its size, and set against HSE06's band edges", "program": "VASP 6.6.1, with our DFT code for the band edges and the permittivity, and pydefect 0.10.1 for the correction"}, "notes": ["Charges from +1 to −1 were calculated, in a supercell of 72 atoms whose images lie 9.6 Å apart. There, at one mean-value k-point, away from Γ, VASP relaxed ten defect structures with PBEsol, and then, with r²SCAN, the best at each charge that the defect held. A relaxation stops, often at its first step in the second functional, once it is predicted to gain under 4 meV more in the first or 8 meV in the second, and that gain is counted. One that runs out of steps may have up to 50 meV left. The size correction (after Kumagai and Oba) uses a static permittivity of 18 to 32 by axis.", "Only the nearest neighbours are listed, so longer bonds may be left out.", "The remaining notes are on the crystal's structure and ground state.", "The gap in r²SCAN is typically 20 to 30% too narrow, by our tests."], "caution": "Some of these results are doubtful; see the notes after them.", "values": {"host_band_gap_eV": 2.16, "stable_charges": [1, 0], "further_charges_may_be_stable": true, "transition_levels": [{"charges": "+1/0", "above_valence_band_eV": null, "below_conduction_band_eV": null}], "formation_energy_with_fermi_level_at_valence_band_top_eV": {"+1": -1.4, "0": null}, "formation_energy_with_fermi_level_in_mid_gap_eV": -0.32, "growth_for_these_energies": {"chemical_potentials_from_elements_at_0_K_eV": {"Zr": -11.01, "Y": -9.66}, "in_equilibrium_with": ["solid Y₃BiO₇ (structure by analogy)", "solid Bi₄O₇ from the Materials Project", "solid Y₂Zr₄O₁₁ from our own calculations"]}}, "structure": {"cell": {"a": 5.251, "b": 5.509, "c": 5.469, "beta": 94.39}, "sites": [["Y", "2e", 0, 0.2341, 0.25], ["Bi", "2f", 0.5, 0.7147, 0.25], ["O", "4g", 0.2442, 0.0593, 0.5709], ["O", "4g", 0.2529, 0.4508, 0.9779]], "relaxed_in": "r²SCAN", "starting_structure": "a calculated one, made by putting other elements into a structure from the Materials Project or the Crystallography Open Database and relaxing it with the learned potential PET-OMat"}, "ground_state": {"method": "r²SCAN", "program": "our DFT code", "energy_above_hull_meV_per_atom": 0, "magnetic_order": "none"}, "notes_on_the_results": {"notes": ["Aligned by the mean electrostatic potential, HSE06's valence-band top lies 0.81 eV below r²SCAN's, and its conduction-band bottom 0.22 eV above r²SCAN's, whose gap is 1.12 eV with the supercell's settings. These values leave out spin–orbit coupling, which widens the ground state's gap by 0.03 eV. Unless it is said below, a deep level stays put while those edges move, so its depth changes by that edge's shift.", "The level (+1/0) isn't settled: at a charge of 0, the search for a trapped electron found only one that has at most a quarter of its orbital on any one atom, and whose depth this method can't give. It isn't known whether the defect can turn negative.", "At a charge of +1, it has 8 O at 2.17 to 2.35 Å, where Y had 8 O at 2.30 to 2.47 Å.", "By these energies the crystal can't form from O₂ at 1000 K and 1 bar (−1.10 eV for O), so the growth that needs the least of that gas is taken, whether or not it is the best.", "Where Zr has a partly filled d or f shell, its levels are less sure, since r²SCAN misplaces such a shell. At a charge of −1 the extra electrons spread widely from each of the search's usual starting structures that settled in PBEsol, whose conduction band lies too low. So four distorted starting structures were relaxed again at a k-point where that band lies 0.30 eV higher. None gave a settled structure with those electrons localised in the gap. A DX centre isn't ruled out.", "These further numbers aren't settled. At a charge of 0 the search for a trapped electron found one that is bound by 0.02 eV, but only 21% of it lies on its leading atom. The distortion that traps the electron costs 0.67 eV, so that its light would peak at 1.47 eV.", "These numbers aren't settled, and are only for information. With the Fermi level at the valence-band top, the formation energy came out at 0.75 eV or less at a charge of 0. A bound isn't a run's energy, but that of the next charge with a weakly bound carrier added.", "With the Fermi level less than 1.40 eV above the valence-band top its energy is below zero, so it would form until it had pushed the Fermi level back."], "on_the_method": {"known_error": "Twenty donors' levels were 0.15 eV from measured ones on average, but the seven deeper than 0.1 eV were 0.4 off and the worst 1.4; formation energies were 0.5 eV off for Schottky and Frenkel pairs, nearly all in halides, and a like calculation of neutral oxygen vacancies was 0.8 eV off."}}, "run_times": {"this_property": ["Our DFT code, r²SCAN single point (12 atoms, 60 k-points): 5 s on 4 vCPUs (Intel Xeon 6975P-C).", "Our DFT code, HSE06 single point with band energies (12 atoms, 90 k-points, bands at 1 k-point): 70 s on 16 vCPUs (AMD EPYC).", "Our DFT code, r²SCAN single point with band energies (12 atoms, 126 k-points, bands at 4 k-points): 10 s on 4 vCPUs (AMD EPYC).", "Our DFT code, r²SCAN DFPT Γ-point phonons, permittivity and Born charges with their ground state (12 atoms, 150 k-points, further k-points of its own for the field's response): 2.1 min on 16 vCPUs (AMD EPYC).", "pydefect, finite-size charge corrections, 16 runs: 2 to 5 s each on 4 vCPUs, summing to 46 s.", "Its runs, timed or not, include those on the perfect crystal, and any on an element, but not those behind its hull of competing phases."]}}